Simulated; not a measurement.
{"formula": "HfTa5C5", "space_group": "C2/m", "property": "orbital make-up of the electronic states", "method": {"name": "r²SCAN, with Löwdin's projections of the states", "program": "our DFT code", "known_error": "In our tests on 61 crystals, our DFT code and VASP agreed within 0.05 eV on a centre and 1 point on a share nine times in ten, but another choice of orbitals often changes a share by 10 to 60% of itself, and typically moves a centre by 0.1 eV, or by 0.3 for an early metal's d and 0.7 for a metal's p."}, "notes": ["Our DFT code projects the states on free atoms' orbitals, made orthogonal by Löwdin's method, and our own script averages over energy, so counts and shares are approximate.", "A shell's centre is the mean energy of the middle 80% of its filled states, over all its element's atoms, and its marks are the means around their 10% and 90% points. Its count includes its share of the bonds, so a formally empty shell has one too.", "Energies are from the Fermi level, and states are counted down to −17 eV. A shell may have gaps between its marks, so its centre is a mean and needn't be a level. Weight in a distant band can pull a mark far out, and the centre too.", "Densities of states are of both spins, and are converged to about 5%, except beside narrow peaks and in dips. Those at the Fermi level are averaged over about 0.1 eV, so beside a steep edge they take in its tail.", "The rest of the states lies in shells that aren't named, such as most elements' outer s, or in no orbital, as between the atoms. Most metals' empty p shells aren't projected on, so their neighbours' counts and shares take in part of that weight.", "These states are calculated without spin–orbit coupling, which would split Hf 5d and Ta 5d."], "values": {"filled_shells": {"Hf 5d": {"electrons_per_atom": 2.9, "centre_eV": null, "lower_mark_eV": null, "upper_mark_eV": -2.0}, "Ta 5d": {"electrons_per_atom": 3.8, "centre_eV": -3.99, "lower_mark_eV": null, "upper_mark_eV": -0.8}, "C 2p": {"electrons_per_atom": 3.3, "centre_eV": -4.65, "lower_mark_eV": -6.8, "upper_mark_eV": -2.3}}, "states_at_the_fermi_level_per_eV_per_atom": 0.28, "mean_states_per_eV_per_atom_in_ranges_from_the_fermi_level": {"−1.5 to 0 eV": 0.29, "−0.3 to 0 eV": 0.26, "0 to 0.3 eV": 0.32, "0 to 1.5 eV": 0.31}, "shares_at_the_fermi_level_percent": {"Ta 5d": 73, "C 2p": 17, "Hf 5d": 6, "the rest": 4}, "states_at_the_fermi_level_per_eV_per_atom_of_its_element": {"Hf 5d": 0.17, "Ta 5d": 0.45, "C 2p": 0.11}}, "structure": {"cell": {"a": 9.957, "b": 4.504, "c": 6.282, "beta": 108.58}, "sites": [["Hf", "2a", 0, 0, 0], ["Ta", "2c", 0, 0, 0.5], ["Ta", "4i", 0.3286, 0, 0.6682], ["Ta", "4i", 0.3301, 0, 0.1634], ["C", "2b", 0, 0.5, 0], ["C", "4i", 0.1679, 0, 0.3379], ["C", "4i", 0.1707, 0, 0.8327]], "relaxed_in": "r²SCAN", "starting_structure": "a calculated one from the Alexandria database"}, "ground_state": {"method": "r²SCAN", "program": "our DFT code", "energy_above_hull_meV_per_atom": 32, "magnetic_order": "none"}, "notes_on_the_results": {"notes": ["Part of Hf 5d lies far down, among the s bands, which pull its lower mark down to −11.9 eV, and can pull its centre too, which comes out at −5.22 eV, so neither is given as a value.", "Part of Ta 5d lies far down, among the s bands, which pull its lower mark down to −9.7 eV, so that isn't given as a value.", "Within 1.5 eV of the Fermi level the density of states, per eV and atom and averaged over about 0.1 eV, is highest (0.37) at −0.50 eV. Within 1.5 eV of the Fermi level it is lowest (0.22) at −1.35 eV."]}, "run_times": {"this_property": ["Our DFT code, r²SCAN single point with density of states (11 atoms, 486 k-points, 2,816-point k-mesh for the density of states): 39 s on 16 vCPUs (AMD EPYC)."]}}